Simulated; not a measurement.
{"formula": "CuP4O11", "space_group": "P-1", "property": "magnetic ordering temperature, exchange couplings and magnons", "method": {"name": "r²SCAN+U (U = 3 eV on Cu) fit to collinear orders' energies, with a classical Monte Carlo", "program": "The DFT code and UppASD 6.0.2", "known_error": "Our tests had too few crystals with such spins to give its error."}, "notes": ["These values belong to the calculated collinear order, which may well not be the real one, and another order would have others.", "The couplings are from the energies of collinear orders, with the relaxed crystal held. 14 runs were made, in cells of up to 128 atoms. The k-meshes have 8 to 18 points.", "Without a U, this fit gave KCuF₃ five times its measured temperature, so with spins on Cu its temperatures may be far too high.", "The Curie–Weiss temperature is much rougher than an ordering temperature, and can have the wrong sign where couplings compete.", "A coupling's neighbours are the number of such pairs that an atom of its first site has, on average.", "With the same couplings, quantum spins S would have mean-field and Curie–Weiss temperatures (S + 1)/S times as large as these classical ones.", "With a U the couplings and magnons may still be too strong. Classical spins order too low, which can hide that in the temperature.", "An element's sites are numbered as they come in the structure.", "The remaining notes are on the crystal's structure and ground state.", "In our tests on ten oxides and oxychlorides of divalent Cu, the gap in r²SCAN with a U missed measured ones by 0.4 eV on average, and was from 1.0 too narrow to 0.4 too wide.", "r²SCAN+U can choose the wrong magnetic order, or give one to a crystal that really has none."], "caution": "Some of these results are doubtful; see the notes after them.", "values": {"curie_temperature_K": 1.4, "mean_field_temperature_K": 3.6, "curie_weiss_temperature_K": 3.6, "model_keeps_the_order": true, "magnon_bandwidth_meV": 3.7, "mean_spins_with_what_they_induce_μB": {"Cu1": 1.0, "Cu2": 1.0}, "chief_couplings": [{"pair": "Cu1–Cu2", "distance_Å": 5.66, "neighbours": 2, "J_meV": 0.25}, {"pair": "Cu1–Cu2", "distance_Å": 5.72, "neighbours": 1, "J_meV": 0.24}, {"pair": "Cu1–Cu2", "distance_Å": 5.86, "neighbours": 1, "J_meV": 0.18}, {"pair": "Cu2–Cu2", "distance_Å": 6.28, "neighbours": 1, "J_meV": 0.0}]}, "structure": {"cell": {"a": 9.206, "b": 9.27, "c": 10.541, "alpha": 69.7, "beta": 70.75, "gamma": 89.73}, "sites": [["Cu", "2i", 0.2273, 0.2734, 0.4987], ["Cu", "2i", 0.2556, 0.7749, 0.984], ["P", "2i", 0.0935, 0.2361, 0.0948], ["P", "2i", 0.0939, 0.4521, 0.2501], ["P", "2i", 0.0945, 0.9013, 0.2381], ["P", "2i", 0.2375, 0.5829, 0.6138], ["P", "2i", 0.2567, 0.9183, 0.4383], ["P", "2i", 0.4107, 0.0964, 0.7138], ["P", "2i", 0.4212, 0.2377, 0.9291], ["P", "2i", 0.4491, 0.5819, 0.7772], ["O", "2i", 0.0391, 0.7287, 0.9505], ["O", "2i", 0.0562, 0.1978, 0.6874], ["O", "2i", 0.0748, 0.0796, 0.2235], ["O", "2i", 0.0792, 0.35, 0.3988], ["O", "2i", 0.0818, 0.5267, 0.7489], ["O", "2i", 0.1535, 0.3577, 0.1433], ["O", "2i", 0.1771, 0.0357, 0.4861], ["O", "2i", 0.1912, 0.6038, 0.176], ["O", "2i", 0.1941, 0.9107, 0.0921], ["O", "2i", 0.196, 0.8576, 0.3419], ["O", "2i", 0.2396, 0.2368, 0.9623], ["O", "2i", 0.2515, 0.5278, 0.4973], ["O", "2i", 0.2513, 0.766, 0.5703], ["O", "2i", 0.2921, 0.9621, 0.8091], ["O", "2i", 0.333, 0.6336, 0.8818], ["O", "2i", 0.3657, 0.5337, 0.6817], ["O", "2i", 0.3806, 0.2222, 0.596], ["O", "2i", 0.4002, 0.3227, 0.3147], ["O", "2i", 0.4339, 0.9715, 0.3539], ["O", "2i", 0.4696, 0.1558, 0.0508], ["O", "2i", 0.4737, 0.1789, 0.8012], ["O", "2i", 0.4866, 0.4133, 0.8609]], "relaxed_in": "r²SCAN+U (U = 3 eV on Cu)", "starting_structure": "a measured one from the Crystallography Open Database"}, "ground_state": {"method": "r²SCAN+U", "program": "dft", "energy_above_hull_meV_per_atom": 0, "magnetic_order": "ferromagnetic", "kind_of_order_is_decided_in_this_method": false}, "notes_on_the_results": {"notes": ["They are fitted to E = −Σ J e·e over pairs of unit vectors, so a positive J favours parallel spins. There are 7 couplings, out to 6.3 Å, which take in those of longer bonds. Of the couplings, 2 are too small to tell from none, and taken as none. The fit misses the energies by 0.00 meV per spin, where those energies span 0.92 meV per spin.", "All of one atom's couplings add up to: Cu1 +0.92, Cu2 +0.92 meV.", "In the model this order is stable against every small turn, so no spiral, canting or other order lies lower.", "In one direction its order has next to no stiffness, since its layers or chains are hardly coupled or since couplings cancel, and a lone layer or chain of such spins never quite orders. So the Monte Carlo's figure is only an estimate: the temperature at which the order spreads across the finite sample that was simulated, or across one of its layers. Whether and where the real crystal orders would depend on its anisotropy and on quantum fluctuations, which are left out.", "The magnons are from linear spin-wave theory without anisotropy, and some spins twist almost freely, at least in one direction, so no stiffness is given for the long waves.", "The remaining notes are on the crystal's structure and ground state.", "The magnetic order is undecided, since the lowest states are too close to rank with confidence."]}, "run_times": {"this_property": ["r²SCAN+U single point, 14 runs (spin-polarised): from 29 s (64 atoms, 18 k-points) to 85 s (128 atoms, 8 k-points) on 16 vCPUs (AMD EPYC), summing to 12 min.", "UppASD, classical Heisenberg Monte Carlo temperature scan with the model's ground state and spin waves (4 spins and 9 couplings per cell, supercells of some thousands of spins): 53 s on 16 vCPUs (AMD EPYC).", "Together these used 3.5 vCPU-hours."]}}